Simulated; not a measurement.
{"formula": "Sr5Bi2OS", "space_group": "P4/mmm", "property": "refractive index and optical absorption", "method": {"name": "r²SCAN with spin–orbit coupling, by independent particles, with the shift that would give HSE06's gap without the coupling, and without excitons, local fields or phonons", "program": "dft", "known_error": "In our tests it missed 15 measured gaps of compounds of Tl, Pb or Bi by 0.4 eV on average, mostly too low, and eight refractive indices were 4% too high."}, "notes": ["Each transition is smeared by 0.1 eV, which limits how well an onset is placed.", "The remaining notes are on the crystal's structure and ground state.", "Without spin–orbit coupling, the gap in r²SCAN+rVV10 of a compound of Pb, Bi or Po can be far wider than the real one, as it is in PbTe and Bi₂Te₃.", "With spin–orbit coupling a gap in r²SCAN+rVV10 is usually too narrow, so it needn't be nearer the real one than the gap without."], "caution": "Some of these results are doubtful; see the notes after them.", "values": {"refractive_index_at_long_wavelengths": 2.71, "electronic_permittivity": 7.33, "refractive_index_at_589_nm": 3.02, "refractive_index_at_589_nm_by_polarisation": {"across c": 3.0, "along c": 3.05}, "birefringence_at_long_wavelengths": 0.054, "birefringence_at_589_nm": 0.051, "abbe_number": null, "onset_of_direct_absorption_at_1_per_μm_eV": 1.08, "onset_above_band_gap_eV": 0.13, "onset_of_direct_absorption_at_10_per_μm_eV": 2.11, "direct_absorption_at_589_nm_per_μm": 9.8, "efficiency_of_an_ideal_solar_cell_0.5_μm_thick_by_direct_absorption_percent": 26.7}, "structure": {"cell": {"a": 4.886, "c": 11.716}, "sites": [["Sr", "1a", 0, 0, 0], ["Sr", "2e", 0, 0.5, 0.5], ["Sr", "2h", 0.5, 0.5, 0.2458], ["Bi", "2g", 0, 0, 0.2895], ["O", "1d", 0.5, 0.5, 0.5], ["S", "1c", 0.5, 0.5, 0]], "relaxed_in": "r²SCAN+rVV10", "starting_structure": "a calculated one from the Alexandria database"}, "ground_state": {"method": "r²SCAN+rVV10", "program": "dft", "energy_above_hull_meV_per_atom": 76, "magnetic_order": "none"}, "notes_on_the_results": {"notes": ["Every transition is moved up by 0.23 eV, which without the coupling would make the least direct gap 1.47 eV, as in HSE06. The coupling narrows r²SCAN's least direct gap by 0.53 eV, to 0.71 eV, which the shift makes 0.94 eV. It narrows r²SCAN's band gap by 0.53 eV, and the same change turns the 1.47 eV in HSE06 into 0.94 eV.", "Some polarisation reaches 1 per μm at 1.03 eV, and at 1.45 eV all of them do, a spread of 0.42 eV. By axis, it is first reached at 1.03 eV across c and 1.45 eV along c. In between, the strongest absorption falls back to 1.8 per μm, at 1.30 eV.", "Up to 8 eV, the mean ε₂, smoothed by 0.1 eV, has peaks of 6.6 at 3.0 eV and 8.5 at 4.4 eV.", "Light of 589 nm lies above the direct gap, so the index there is the real part of a complex one, which we haven't tested and which can change fast with the wavelength. The mean index rises by 0.1088 from 656 to 486 nm, for an Abbe number of 18.5, which doesn't count, since the crystal absorbs at or near those wavelengths.", "Sunlight (AM1.5G) offers 51.2 mA/cm² above the band gap of 0.94 eV, of which a film 500 nm thick on a mirror, with no reflection at its front, absorbs 44.3. With only the radiative loss of a perfect absorber with that gap, a film's efficiency would be 26.7%.", "Without the coupling, by the same functional and shift, absorption would reach 1 per μm at 1.52 eV, which is 0.05 eV above its band gap of 1.47 eV; the spread between polarisations would be 0.53 eV; at 589 nm the absorption would be 7.7 per μm and the index 3.21; a film's efficiency would be 30.1%."]}, "run_times": {"this_property": ["r²SCAN single point, 2 runs (9 atoms): 7 s (32 k-points) and 11 s (128 k-points) on 4 vCPUs (AMD EPYC).", "r²SCAN single point with band energies, 2 runs (9 atoms, 32 k-points): 8 s (bands at 7 k-points) and 16 s (bands at 46 k-points) on 4 vCPUs (AMD EPYC).", "HSE06 single point (9 atoms, 64 k-points): 14 s on 16 vCPUs (AMD EPYC).", "r²SCAN+SOC single point with band energies (9 atoms, 32 k-points, with a search for the band edges over many further k-points): 8 s on 16 vCPUs (AMD EPYC).", "r²SCAN+SOC single point with independent-particle optics (9 atoms, 216 k-points, 5,832-point k-mesh for the optics, 242 bands): 8.4 min on 16 vCPUs (AMD EPYC).", "r²SCAN single point with independent-particle optics (9 atoms, 216 k-points, 5,832-point k-mesh for the optics, 121 bands): 48 s on 16 vCPUs (AMD EPYC).", "r²SCAN single point with independent-particle optics (9 atoms, 64 k-points, 121 bands, k·p interpolation between the k-points): 46 s on 4 vCPUs (AMD EPYC).", "Together these used 2.6 vCPU-hours."]}}